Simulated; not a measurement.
{"formula": "Sr2PtSbO6", "space_group": "C2/m", "property": "relaxed structure and formation energy", "method": {"name": "r²SCAN", "program": "dft", "known_error": "On oxides and halides in our tests, it missed measured formation enthalpies by 0.07 eV per atom and volumes by 1% on average. Its competing phases and elements may have used one too. Put on one zero, their energies agreed within 0.13 meV per atom in nine of ten, but about one magnetic run in fifty ended in another state."}, "notes": ["A learned potential took the relaxation's first steps, and DFT finished it. No distortion of lower symmetry was looked for, except any that an order of spins or orbitals brings, so the crystal may be unstable against one.", "The values with spin–orbit coupling rest on a further run, with no atom moved and the spins started along c. All the others leave it out.", "The hull is built from a list of measured and predicted phases of these elements, in the same method. Most of those were relaxed by a learned potential and then loosely by DFT, which in a few left the potential's cell as it was.", "In our tests the cohesive energies of 22 transition metals missed by 0.4 eV per atom on average, and a compound carries its elements' errors in proportion.", "A label such as O1 counts that element's sites, in the structure's order.", "The formation energy is relative to fcc Sr (ferromagnetic in r²SCAN, unlike the real metal; the moments lower that metal by about 8 meV per Sr atom), fcc Pt, rhombohedral Sb and O₂ molecules.", "Our list of phases has no other structure of this formula, so none was compared.", "Its gap is called direct or indirect in the zone of the magnetic cell, which is twice as large as the crystal's primitive cell and folds its bands.", "With spin–orbit coupling a gap in r²SCAN is usually too narrow, so it needn't be nearer the real one than the gap without.", "The magnetic orders were compared without spin–orbit coupling, which is strong on Pt, and can change which is lowest.", "r²SCAN can choose the wrong magnetic order, or give one to a crystal that really has none."], "caution": "Some of these results are doubtful; see the notes after them.", "values": {"formation_energy_eV_per_atom": -2.037, "energy_above_hull_meV_per_atom": 64, "cohesive_energy_eV_per_atom": 4.92, "band_gap_eV": 0.57, "gap_is_direct": false, "least_direct_gap_eV": 0.72, "density_g_per_cm3": 6.93, "volume_Å3_per_atom": 14.1, "magnetic_order": "antiferromagnetic", "kind_of_order_is_decided_in_this_method": true, "net_moment_μB_per_formula_unit": 0.0, "formation_energy_with_spin_orbit_eV_per_atom": -2.037, "band_gap_with_spin_orbit_eV": 0.4, "dimensions_of_bonding": 3, "is_polar": false, "nearest_neighbours_Å": {"Sb–O": 1.94, "Pt–O": 1.95, "Sr–O": 2.44}, "neighbours": {"Sr": "8 O at 2.44 to 2.92 Å", "Pt": "4 O at 1.95 Å [PtO₄ square, angles 87 to 93°]", "Sb": "6 O (2 at 1.94 and 4 at 2.03 Å) [SbO₆ octahedron, angles 83 to 97°]", "O1": "1 Sb at 1.94 Å and 4 Sr (1 at 2.44, 2 at 2.82 and 1 at 2.92 Å)", "O2": "1 Pt at 1.95 Å, 1 Sb at 2.03 Å (Pt–O–Sb 135°) and 2 Sr at 2.57 and 2.61 Å"}, "shortest_distances_of_other_pairs_Å": {"Sr–Pt": 3.33, "Sr–Sb": 3.47, "Sr–Sr": 3.56, "Pt–Sb": 3.68}, "lowest_mixture_of_other_formulas": [{"formula": "Sr2Sb2O7", "space_group": "Imma", "share_of_atoms": 0.55, "formation_energy_eV_per_atom": -2.335, "structure_is_from": "the Materials Project"}, {"formula": "Sr3Pt2O6", "space_group": "C2/c", "share_of_atoms": 0.275, "formation_energy_eV_per_atom": -2.05, "structure_is_by_analogy": true}, {"formula": "SrPt2O4", "space_group": "P-1", "share_of_atoms": 0.175, "formation_energy_eV_per_atom": -1.447, "structure_is_by_analogy": true}], "energy_above_that_mixture_meV_per_atom": 64}, "structure": {"cell": {"a": 11.077, "b": 5.426, "c": 4.98, "beta": 109.61}, "sites": [["Sr", "4i", 0.2324, 0, 0.7151], ["Pt", "2a", 0, 0, 0], ["Sb", "2d", 0, 0.5, 0.5], ["O", "4i", 0.3261, 0, 0.2334], ["O", "8j", 0.073, 0.2468, 0.2952]], "relaxed_in": "r²SCAN", "before_relaxation": {"source": "a calculated one from the Alexandria database", "space_group": "C2/m", "cell": {"a": 11.26, "b": 5.484, "c": 5.05, "beta": 110.12}, "sites": [["Sr", "4i", 0.2336, 0, 0.7163], ["Pt", "2a", 0, 0, 0], ["Sb", "2d", 0, 0.5, 0.5], ["O", "4i", 0.3255, 0, 0.232], ["O", "8j", 0.074, 0.2471, 0.2965]]}}, "notes_on_the_results": {"notes": ["Through its 8 O, Sr shares faces with 2 Sr and 1 Sb, edges with 2 Sr, 1 Pt and 2 Sb, and corners with 4 Sr, 2 Pt and 1 Sb. Through its 4 O, Pt shares edges with 2 Sr, and corners with 4 Sr and 4 Sb. Through its 6 O, Sb shares faces with 2 Sr, edges with 4 Sr, and corners with 2 Sr and 4 Pt.", "Without a U, the gap in r²SCAN of a compound with moments on an open d shell can be several times too narrow."]}, "run_times": {"relaxation_and_ground_state": ["The learned potential PET-MAD, first guess at the structure, which DFT may not use (10 atoms): 14 s on 4 vCPUs (AMD EPYC).", "r²SCAN single point, 6 runs (10 atoms): from 9 s (135 k-points, light settings) to 22 s (60 k-points, spin-polarised) on 4 vCPUs (AMD EPYC), summing to 91 s.", "r²SCAN single point, 9 runs (spin-polarised): from 9 s (20 atoms, 72 k-points, light settings) to 24 s (20 atoms, 140 k-points) on 16 vCPUs (AMD EPYC), summing to 1.9 min.", "r²SCAN relaxation, 2 runs (spin-polarised): 18 s (10 atoms, 135 k-points, 6 steps) and 34 s (20 atoms, 140 k-points, 4 steps) on 16 vCPUs (AMD EPYC).", "r²SCAN single point with band energies, 3 runs (20 atoms, spin-polarised): from 20 s (48 k-points, bands at 15 k-points) to 52 s (140 k-points, bands at 252 k-points) on 16 vCPUs (AMD EPYC), summing to 1.8 min.", "r²SCAN+SOC single point with band energies, 2 runs (20 atoms, 48 k-points): 2.7 min (bands at 15 k-points) and 12 min (with a search for the band edges over many further k-points) on 16 vCPUs (AMD EPYC).", "Together these used 5.2 vCPU-hours."]}}